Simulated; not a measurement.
{"formula": "PrFe4P12", "space_group": "Im-3", "property": "formation and cohesive energy", "units": {"formation energy": "eV per atom"}, "notes": ["The measured volume is a single paper's, mostly at room temperature, and other papers' can differ from it by 1 or 2%.", "These energies are for 0 K, without zero-point motion, and without spin–orbit coupling unless their method names it.", "The starting structure is a measured one from the Crystallography Open Database, with 17 atoms in the primitive cell.", "Our PAW files hold the 4f electrons of Pr in the core, as those of a trivalent ion, so its 4f moments and levels are left out unless a method treats that shell by name.", "Each ground state has the lowest of a few collinear magnetic orders, which needn't be the real crystal's.", "A method without structure_from relaxed the crystal itself. Its time sums all of its runs on this crystal, with any search of magnetic orders. A method with structure_from starts from that ground state, whose runs its time leaves out, and so does one with relaxed_again_from, which then relaxes the crystal by its own method. Runs on elements and free atoms, which many crystals share, are mostly left out too. Machines differ, so like runs' times can differ severalfold. K-points are counted before symmetry."], "calculated": {"the local density approximation": [{"method": "LDA", "program": "our DFT code", "notes": ["Its PAW files were made for PBE, and in tests two programs' LDA formation energies typically differed by 0.01 eV per atom, and by 0.02 in oxides."], "values": {"formation energy": -0.758}, "volume_above_measured_percent": -4.6, "magnetic_order": "none", "vCPU_hours": 0.66, "longest_run": "Our DFT code, LDA single point (34 atoms, 54 k-points, spin-polarised, light settings): 79 s on 4 vCPUs (Intel Xeon)"}], "GGAs": [{"method": "AM05", "program": "VASP 6.6.1", "values": {"formation energy": -0.735}, "volume_above_measured_percent": -3.7, "magnetic_order": "none", "notes_on_the_results": {"notes": ["Its formation energy is from double hcp Pr (space group P6_3/mmc), hcp Fe (space group P6_3/mmc, antiferromagnetic in AM05, unlike the real metal; AM05 puts this form 46 meV per atom lower than bcc Fe) and black P (space group Cmce; measured enthalpies start from red P or else from white P, which lies higher)."]}}, {"method": "BLYP", "program": "our DFT code", "values": {"formation energy": -0.427}, "volume_above_measured_percent": 7.0, "magnetic_order": "none", "vCPU_hours": 0.42, "longest_run": "Our DFT code, BLYP single point (17 atoms, 4×4×4 k-mesh, spin-polarised): 41 s on 4 vCPUs (Intel Xeon)"}, {"method": "PBE", "program": "our DFT code", "values": {"formation energy": -0.624}, "volume_above_measured_percent": 0.4, "magnetic_order": "none", "vCPU_hours": 0.69, "longest_run": "Our DFT code, PBE single point (34 atoms, 54 k-points, spin-polarised, light settings): 97 s on 4 vCPUs (Intel Xeon)"}, {"method": "PBEsol", "program": "our DFT code", "values": {"formation energy": -0.733}, "volume_above_measured_percent": -2.9, "magnetic_order": "none", "vCPU_hours": 0.56, "longest_run": "Our DFT code, PBEsol single point (17 atoms, 6×6×6 k-mesh, spin-polarised, light settings): 40 s on 4 vCPUs (Intel Xeon)", "notes_on_the_results": {"notes": ["Its formation energy is from double hcp Pr (space group P6_3/mmc), hcp Fe (space group P6_3/mmc, antiferromagnetic in PBEsol, unlike the real metal; PBEsol puts this form 37 meV per atom lower than bcc Fe) and black P (space group Cmce; measured enthalpies start from red P or else from white P, which lies higher)."]}}, {"method": "revPBE", "program": "our DFT code", "values": {"formation energy": -0.555}, "volume_above_measured_percent": 1.7, "magnetic_order": "none", "vCPU_hours": 0.55, "longest_run": "Our DFT code, revPBE single point (17 atoms, 108 k-points, spin-polarised, light settings): 80 s on 4 vCPUs (Intel Xeon)"}, {"method": "RPBE", "program": "our DFT code", "values": {"formation energy": -0.53}, "volume_above_measured_percent": 2.2, "magnetic_order": "none", "vCPU_hours": 0.45, "longest_run": "Our DFT code, RPBE single point with band energies (17 atoms, 6×6×6 k-mesh, bands at 57 k-points): 57 s on 4 vCPUs (Intel Xeon)"}], "GGAs with dispersion forces": [{"method": "BEEF-vdW", "program": "VASP 6.6.1", "values": {"formation energy": -0.534}, "volume_above_measured_percent": 0.6, "magnetic_order": "none"}, {"method": "optB88-vdW", "program": "VASP 6.6.1", "values": {"formation energy": -0.608}, "volume_above_measured_percent": 1.9, "magnetic_order": "none"}, {"method": "PBE+D3", "program": "our DFT code", "values": {"formation energy": -0.738}, "volume_above_measured_percent": -3.0, "magnetic_order": "none", "vCPU_hours": 0.6, "longest_run": "Our DFT code, PBE+D3 single point (17 atoms, 5×5×5 k-mesh, spin-polarised, light settings): 74 s on 4 vCPUs (Intel Xeon)"}, {"method": "rev-vdW-DF2", "program": "VASP 6.6.1", "values": {"formation energy": -0.665}, "volume_above_measured_percent": -0.3, "magnetic_order": "none"}, {"method": "revPBE+D3", "program": "our DFT code", "values": {"formation energy": -0.789}, "volume_above_measured_percent": -5.0, "magnetic_order": "none", "vCPU_hours": 0.5, "longest_run": "Our DFT code, revPBE+D3 single point (17 atoms, 4×4×4 k-mesh, spin-polarised): 41 s on 4 vCPUs (Intel Xeon)"}, {"method": "rVV10", "program": "VASP 6.6.1", "values": {"formation energy": -0.529}, "volume_above_measured_percent": 3.7, "magnetic_order": "none"}, {"method": "vdW-DF-cx", "program": "VASP 6.6.1", "values": {"formation energy": -0.704}, "volume_above_measured_percent": -1.7, "magnetic_order": "none"}, {"method": "vdW-DF2", "program": "VASP 6.6.1", "values": {"formation energy": -0.376}, "volume_above_measured_percent": 10.8, "magnetic_order": "none"}, {"method": "vdW-DF3-opt2", "program": "VASP 6.6.1", "values": {"formation energy": -0.677}, "volume_above_measured_percent": -0.5, "magnetic_order": "none"}], "meta-GGAs": [{"method": "LAK", "program": "VASP 6.6.1", "values": {"formation energy": -0.292}, "volume_above_measured_percent": 1.9, "magnetic_order": "ferromagnetic, undecided"}, {"method": "MS2", "program": "VASP 6.6.1", "values": {"formation energy": -0.58}, "volume_above_measured_percent": -1.2, "magnetic_order": "none"}, {"method": "OFR2", "program": "VASP 6.6.1", "notes": ["In our tests this functional took one or more elements, which it isn't run on, to energies that seem too low by over 0.1 eV per atom. A compound could do the same."], "values": {"formation energy": -0.631}, "volume_above_measured_percent": -0.9, "magnetic_order": "none"}, {"method": "revTPSS", "program": "VASP 6.6.1", "notes": ["In our tests this functional took one or more elements, which it isn't run on, to energies that seem too low by over 0.1 eV per atom. A compound could do the same."], "values": {"formation energy": -0.633}, "volume_above_measured_percent": -2.7, "magnetic_order": "none"}, {"method": "r²SCAN", "program": "our DFT code", "values": {"formation energy": -0.538}, "volume_above_measured_percent": -0.6, "magnetic_order": "none", "vCPU_hours": 1.4, "longest_run": "Our DFT code, r²SCAN single point (17 atoms, 108 k-points, spin-polarised, light settings): 77 s on 4 vCPUs (Intel Xeon)"}, {"method": "r²SCAN", "program": "VASP 6.6.1", "values": {"formation energy": -0.537}, "volume_above_measured_percent": -0.7, "magnetic_order": "none"}, {"method": "r²SCAN+D3", "program": "our DFT code", "values": {"formation energy": -0.599}, "volume_above_measured_percent": -2.1, "magnetic_order": "none", "vCPU_hours": 0.85, "longest_run": "Our DFT code, r²SCAN+D3 single point (17 atoms, 5×5×5 k-mesh, spin-polarised, light settings): 63 s on 4 vCPUs (Intel Xeon)"}, {"method": "r²SCAN+D4", "program": "our DFT code", "values": {"formation energy": -0.579}, "volume_above_measured_percent": -1.6, "magnetic_order": "none", "vCPU_hours": 0.93, "longest_run": "Our DFT code, r²SCAN+D4 single point (17 atoms, 5×5×5 k-mesh, spin-polarised, light settings): 75 s on 16 vCPUs (Intel Xeon)"}, {"method": "r²SCAN+rVV10", "program": "our DFT code", "values": {"formation energy": -0.571}, "volume_above_measured_percent": -1.2, "magnetic_order": "none", "vCPU_hours": 1.2, "longest_run": "Our DFT code, r²SCAN+rVV10 relaxation (17 atoms, 6×6×6 k-mesh, spin-polarised, 7 steps): 64 s on 16 vCPUs (Intel Xeon)"}], "hybrid functionals": [{"method": "B3LYP", "program": "our DFT code", "values": {"formation energy": -0.317}, "volume_above_measured_percent": 3.2, "magnetic_order": "ferromagnetic, too faint to trust", "vCPU_hours": 6.7, "longest_run": "Our DFT code, B3LYP relaxation (17 atoms, 4×4×4 k-mesh, spin-polarised, 5 steps): 7.2 min on 16 vCPUs (AMD EPYC)"}, {"method": "HSE06", "program": "our DFT code", "values": {"formation energy": -0.428}, "volume_above_measured_percent": -2.3, "magnetic_order": "ferromagnetic, too faint to trust", "vCPU_hours": 8.2, "longest_run": "Our DFT code, HSE06 relaxation (17 atoms, 4×4×4 k-mesh, spin-polarised, 6 steps): 16 min on 16 vCPUs (Intel Xeon)"}, {"method": "HSE06+D3", "program": "our DFT code", "values": {"formation energy": -0.581}, "volume_above_measured_percent": -6.1, "magnetic_order": "ferromagnetic, too faint to trust", "vCPU_hours": 11, "longest_run": "Our DFT code, HSE06+D3 relaxation (17 atoms, 4×4×4 k-mesh, spin-polarised, 5 steps): 11 min on 16 vCPUs (Intel Xeon)"}, {"method": "HSEsol", "program": "our DFT code", "values": {"formation energy": -0.522}, "volume_above_measured_percent": -4.5, "magnetic_order": "ferromagnetic, too faint to trust", "vCPU_hours": 11, "longest_run": "Our DFT code, HSEsol relaxation (17 atoms, 4×4×4 k-mesh, spin-polarised, 5 steps): 14 min on 16 vCPUs (Intel Xeon)"}, {"method": "PBE0", "program": "our DFT code", "values": {"formation energy": -0.432}, "volume_above_measured_percent": -2.5, "magnetic_order": "ferromagnetic, too faint to trust", "vCPU_hours": 7.2, "longest_run": "Our DFT code, PBE0 single point (17 atoms, 4×4×4 k-mesh, spin-polarised): 7.8 min on 16 vCPUs (AMD EPYC)"}, {"method": "r²SCAN0", "program": "our DFT code", "values": {"formation energy": -0.326}, "volume_above_measured_percent": -2.3, "magnetic_order": "ferromagnetic", "vCPU_hours": 7.7, "longest_run": "Our DFT code, r²SCAN0 relaxation (17 atoms, 4×4×4 k-mesh, spin-polarised, 6 steps): 9.3 min on 16 vCPUs (Intel Xeon)"}, {"method": "r²SCANh", "program": "our DFT code", "values": {"formation energy": -0.454}, "volume_above_measured_percent": -1.5, "magnetic_order": "ferromagnetic", "vCPU_hours": 5.8, "longest_run": "Our DFT code, r²SCANh relaxation (17 atoms, 4×4×4 k-mesh, 4 steps): 5.3 min on 16 vCPUs (AMD EPYC)"}]}, "without_a_value": [{"methods": ["optB86b-vdW in VASP"], "why": "It ran, and gave no value of this that we count. Its report says: Elemental Fe couldn't be calculated in optB86b-vdW, so there is no formation energy."}, {"methods": ["PBE+U in our DFT code"], "why": "It ran, and gave no value of this that we count."}, {"methods": ["SCAN in VASP"], "why": "Our set-up doesn't run it."}], "notes_on_the_results": {"notes_on_several_methods": [{"methods": ["MS2", "OFR2", "revTPSS", "r²SCAN in our DFT code"], "note": "Its formation energy is from double hcp Pr (space group P6_3/mmc), ferromagnetic bcc Fe (space group Im-3m) and black P (space group Cmce; measured enthalpies usually start from red P or else from white P, which lies higher)."}]}}